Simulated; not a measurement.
{"formula": "SrCuAu4Sn2", "space_group": "R-3m", "property": "relaxed structure and formation energy", "method": {"name": "r²SCAN", "program": "dft", "known_error": "On alloys and other crystals with few anions or none in our tests, it missed measured formation enthalpies by 0.05 eV per atom and volumes by 1.5% on average. Its competing phases and elements may have used any of our builds. Put on one zero, their energies agreed within 0.13 meV per atom in nine of ten, but about one magnetic run in fifty ended in another state."}, "notes": ["A learned potential took the relaxation's first steps, and DFT finished it. No distortion of lower symmetry was looked for, except any that an order of spins or orbitals brings, so the crystal may be unstable against one.", "The values with spin–orbit coupling rest on a further run, with no atom moved. All the others leave it out.", "The hull is built from a list of measured and predicted phases of these elements, in the same method. Most of those were relaxed by a learned potential and then loosely by DFT, which in a few left the potential's cell as it was.", "In our tests the cohesive energies of 22 transition metals missed by 0.4 eV per atom on average, and a compound carries its elements' errors in proportion.", "The states at the Fermi level are averaged over about 0.1 eV.", "A label such as Au1 counts that element's sites, in the structure's order.", "The formation energy is relative to fcc Sr (ferromagnetic in r²SCAN, unlike the real metal; the moments lower that metal by about 8 meV per Sr atom), fcc Cu, fcc Au and grey Sn.", "Our list of phases has no other structure of this formula, so none was compared.", "r²SCAN puts grey tin, the reference for Sn, about 0.1 eV per atom too far below white tin, the metal (against the real difference in Mehl et al., arXiv:2010.07168). So a metal's formation energy can be about 0.1 eV too high for each Sn atom, as our fit to measured intermetallics also finds, with a wide scatter. That changes its energy above the hull only where elemental Sn is a competing phase."], "caution": "Some of these results are doubtful; see the notes after them.", "structure": {"cell": {"a": 4.619, "c": 28.272}, "sites": [["Sr", "3a", 0, 0, 0], ["Cu", "3b", 0, 0, 0.5], ["Au", "6c", 0, 0, 0.1454], ["Au", "6c", 0, 0, 0.4044], ["Sn", "6c", 0, 0, 0.2448]], "relaxed_in": "r²SCAN", "before_relaxation": {"source": "a calculated one from the Alexandria database", "space_group": "R-3m", "cell": {"a": 4.685, "c": 28.295}, "sites": [["Sr", "3a", 0, 0, 0], ["Cu", "3b", 0, 0, 0.5], ["Au", "6c", 0, 0, 0.1434], ["Au", "6c", 0, 0, 0.4024], ["Sn", "6c", 0, 0, 0.2435]]}}, "values": {"formation_energy_eV_per_atom": -0.321, "energy_above_hull_meV_per_atom": 77, "cohesive_energy_eV_per_atom": 3.56, "band_gap_eV": 0.0, "states_at_fermi_level_per_eV_per_atom": 0.27, "unenhanced_sommerfeld_coefficient_mJ_per_K2_per_mol_of_atoms": 0.63, "density_g_per_cm3": 11.22, "volume_Å3_per_atom": 21.77, "magnetic_order": "none", "formation_energy_with_spin_orbit_eV_per_atom": -0.321, "band_gap_with_spin_orbit_eV": 0.0, "states_at_fermi_level_with_spin_orbit_per_eV_per_atom": 0.28, "dimensions_of_bonding": 3, "is_polar": false, "nearest_neighbours_Å": {"Cu–Au": 2.7, "Au–Sn": 2.71, "Sr–Au": 3.34}, "neighbours": {"Sr": "6 Au at 3.34 Å and 6 Sn at 3.66 Å", "Cu": "8 Au (2 at 2.70 and 6 at 2.73 Å) [distorted cube]", "Au1": "3 Cu at 2.73 Å, 4 Sn (1 at 2.81 and 3 at 3.11 Å) and 6 Au (3 at 2.92 and 3 at 3.40 Å)", "Au2": "1 Cu at 2.70 Å, 3 Sn at 2.71 Å, 3 Sr at 3.34 Å and 3 Au at 3.40 Å", "Sn": "7 Au (3 at 2.71, 1 at 2.81 and 3 at 3.11 Å), 3 Cu at 3.46 Å and 3 Sr at 3.66 Å"}, "lowest_mixture_of_other_formulas": [{"formula": "SrAu3Sn2", "space_group": "C2/m", "share_of_atoms": 0.625, "formation_energy_eV_per_atom": -0.511, "structure_is_by_analogy": true}, {"formula": "Cu3Au", "space_group": "Pm-3m", "share_of_atoms": 0.167, "formation_energy_eV_per_atom": -0.041, "structure_is_from": "the Materials Project"}, {"formula": "SrAu5", "space_group": "P6/mmm", "share_of_atoms": 0.125, "formation_energy_eV_per_atom": -0.482, "structure_is_from": "the Materials Project"}, {"formula": "AuSn", "space_group": "P6_3/mmc", "share_of_atoms": 0.083, "formation_energy_eV_per_atom": -0.13, "structure_is_from": "the Materials Project"}], "energy_above_that_mixture_meV_per_atom": 77}, "notes_on_the_results": {"notes": ["In a separate calculation of its elastic constants at 0 K, a strain lowered the structure's energy, so it came out mechanically unstable. These values are for it undistorted.", "No lower state came from starting with parallel spins."]}, "run_times": {"relaxation_and_ground_state": ["The learned potential PET-MAD, first guess at the structure, which DFT may not use (8 atoms): 10 s on 4 vCPUs (AMD EPYC).", "r²SCAN single point, 5 runs (8 atoms): from 6 s (242 k-points, light settings) to 16 s (578 k-points) on 4 vCPUs (AMD EPYC), summing to 57 s.", "r²SCAN relaxation, 2 runs (8 atoms): 9 s (256 k-points, 5 steps) and 15 s (578 k-points, 4 steps) on 16 vCPUs (AMD EPYC).", "r²SCAN single point with band energies (8 atoms, 338 k-points, bands at 154 k-points): 10 s on 16 vCPUs (AMD EPYC).", "r²SCAN single point with density of states (8 atoms, 100 k-points, 800-point k-mesh for the density of states): 18 s on 4 vCPUs (AMD EPYC).", "r²SCAN+SOC single point with density of states (8 atoms, 100 k-points, 800-point k-mesh for the density of states): 18 s on 16 vCPUs (AMD EPYC).", "Together these used 20 vCPU-minutes."]}}